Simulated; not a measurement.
{"material": "amorphous SiO₂/largely crystalline HfO₂ with an oxide layer of Sc, at 3.6×10¹⁴ cations/cm²", "family": "thinner and thicker dipole layers between amorphous silica and largely crystalline hafnia", "design": {"dopant": "Sc", "codopant": null, "share": 50, "cations": 4}, "added_cations_1e14_per_cm2": {"Sc": 3.63}, "method": "Learned potentials made this structure. NEP89 quenched the two films, and PET-MAD relaxed them, and then, with every mass set to 25 u, melted the middle of the stack at 5000 K, held it at 3200 K for 4.5 ps, cooled it to 1400 K in 9 ps and then to 100 K, and relaxed it. r²SCAN at 500 eV (PAW, Γ point, dipole correction) then relaxed it for up to 12 steps, towards 0.12 eV/Å. Atoms tagged 0 stayed where the potentials put them, and those tagged 2 moved as one body. The undoped stacks' and crystalline oxides' values were calculated beforehand in the DFT code, with the same PAW files. A threshold shift is the vacuum step of a blank, which is the same stack with a layer of HfO₂, less this stack's. The blank's layer has as many cations as this one. What HSE06 adds to the blank is taken from a blank with eight. No cell was tested for whether bonds still join the silica to the hafnia.", "check_against_measurements": "At this dose the method failed its check. With La, Al and Y, mean shifts from the blank were 0.165 V off, where predicting no shift gives 0.166, though the three came out in the measured order. From the stack with no layer, which wasn't the check's zero, they were 0.05 V off. The measured values were interpolated or scaled from other doses, and the other elements and quantities are unchecked at this one. Measured with Sc alone, in other stacks: −0.05 V for a whole film of its oxide, with fixed charge taken out (Adachi et al., ECS Transactions 11(4), 157, 2007).", "limits": "There is no silicon channel, gate metal or fixed charge, and the layer was put at the interface by hand. The potentials have no explicit long-range electrostatics. PET-MAD's energies favour large dipoles more than r²SCAN's do, so it probably exaggerates differences between layers. The slab's free faces can set its gap. The melt's height is fixed by an assumed volume for each oxide, which the added thickness mostly repeats.", "note": "This is one small glass. Its step scatters from glass to glass by 0.6 to 1.2 V, depending on the layer, so only the mean of many is a prediction. A state's shares are as the DFT code divides it among the atoms, and another division would give other shares.", "zero_of_the_shifts": "The blank only adds HfO₂ to HfO₂, which should shift nothing, yet its vacuum step lies 0.21 ± 0.05 V from that of the stack with no layer, for an unknown cause. So the zero of these shifts is unsure by about that much, and those from the blank were mostly more negative than the measured ones. This layer's mean shift is negative from the blank and positive from the stack with no layer, so the calculation doesn't show which way it moves a threshold.", "threshold_shift_of_all_cells_V": {"mean": -0.007, "standard_error": 0.067, "cells": 128, "mean_from_the_stack_with_no_layer": 0.206}, "r2SCAN": {"vacuum_step_hafnia_less_silica_eV": -2.58, "slab_gap_eV": 3.538, "highest_filled_state_shares": {"O": 0.95, "Si": 0.03, "Hf": 0.0, "Sc": 0.02}, "lowest_empty_state_shares": {"O": 0.4, "Si": 0.0, "Hf": 0.6, "Sc": 0.0}, "threshold_shift_V": 1.393, "largest_force_left_eV_per_angstrom": 0.116, "dopants": {"Sc": {"effective_coordination_number": 4.55, "oxygen_bond_angstrom": 2.054, "share_of_its_oxygens_on_Si": 0.78, "share_of_its_oxygens_on_Hf": 0.44}}, "Si_O_Si_bridges": 40, "oxygens_on_one_Si": 16, "O_O_bonds": 0}, "structure_from_the_learned_potentials": {"cell_angstrom": [10.5, 10.5, 28.0], "elements": "O O O O O O Si O O O O O Si Si O O Si O O Si O O Si Si O O O Si O Si Si O O O O O Si O O O Si O O Si Si Si O Si Si Si Si Si O O Si Si O O O O O Si O O Si O O O O O O O Hf O Hf Hf O Hf Hf Hf O Hf O O O O O O O Hf Hf O Hf Hf O O O O Hf O O O Hf O O O O Hf O O O O O Hf O O O Hf Hf Hf O Hf O O O Hf Hf O O O O O O O O O O Hf Hf O O O Hf O Sc Sc Sc O O O O O O Sc", "tags": "1101110100001111010000111111010101100110101000101111100111111001100000012111212122221221212121112122112121121112211121111222212211221222212111221111111111", "positions_angstrom": [[7.615, 2.354, 9.288], [4.198, 8.049, 14.396], [5.738, 10.232, 6.445], [8.66, 8.282, 11.738], [5.574, 2.42, 15.585], [4.169, 1.067, 11.055], [6.43, 6.566, 7.673], [1.959, 7.815, 11.958], [1.25, 0.537, 7.558], [0.655, 1.933, 5.438], [3.642, 8.702, 6.883], [6.142, 5.999, 9.195], [7.069, 10.106, 14.393], [5.061, 6.681, 10.231], [10.052, 1.376, 9.243], [6.011, 7.661, 11.188], [0.728, 7.141, 8.074], [2.214, 1.773, 9.625], [9.621, 7.134, 5.528], [8.644, 1.46, 8.412], [10.139, 5.967, 7.832], [3.02, 0.403, 5.765], [7.022, 2.466, 14.793], [0.704, 0.858, 13.436], [7.498, 6.244, 12.871], [8.361, 0.366, 11.299], [0.171, 9.529, 10.725], [3.843, 6.645, 15.079], [0.461, 9.756, 5.332], [7.225, 7.74, 12.266], [0.999, 1.764, 8.595], [1.083, 4.523, 11.848], [2.16, 6.698, 7.422], [1.069, 7.391, 9.62], [1.116, 0.999, 14.996], [4.944, 6.432, 6.959], [1.363, 0.512, 5.942], [9.064, 3.474, 11.397], [10.104, 10.219, 13.13], [7.773, 0.113, 8.186], [3.293, 0.544, 9.747], [8.379, 9.39, 6.016], [8.25, 9.981, 15.443], [7.14, 9.61, 7.073], [4.124, 10.233, 6.823], [3.674, 7.267, 7.594], [6.838, 8.883, 13.386], [10.28, 2.947, 6.423], [1.49, 8.594, 10.641], [9.412, 9.733, 11.691], [3.504, 1.212, 12.56], [10.278, 3.798, 12.356], [8.324, 5.858, 15.349], [0.056, 8.493, 7.479], [9.87, 8.713, 6.026], [4.212, 9.606, 14.747], [1.939, 0.782, 12.413], [2.626, 9.618, 10.073], [7.147, 3.814, 13.865], [9.645, 4.604, 13.676], [0.073, 2.383, 13.232], [9.252, 5.818, 6.475], [8.962, 2.128, 6.961], [4.194, 5.734, 11.185], [8.103, 5.185, 13.94], [9.746, 4.379, 5.832], [3.961, 7.389, 9.189], [6.796, 8.162, 7.736], [7.65, 5.815, 6.881], [4.055, 0.388, 8.316], [0.745, 3.134, 7.738], [4.112, 10.474, 13.432], [5.205, 6.65, 21.137], [8.678, 4.222, 18.88], [5.048, 0.726, 17.079], [8.657, 5.708, 17.303], [5.204, 2.766, 22.611], [6.912, 8.335, 18.597], [3.455, 4.062, 22.241], [1.675, 0.521, 17.063], [1.705, 2.766, 22.613], [6.956, 9.313, 22.238], [10.455, 0.283, 20.852], [6.955, 2.812, 20.656], [6.95, 1.173, 17.426], [5.208, 8.018, 22.608], [5.205, 10.458, 22.663], [1.746, 3.945, 15.551], [3.453, 2.811, 20.656], [1.576, 5.401, 17.074], [3.455, 9.312, 22.238], [8.525, 9.451, 18.365], [6.953, 4.062, 22.24], [10.369, 3.1, 18.632], [5.151, 9.381, 18.132], [1.614, 4.226, 18.696], [3.455, 0.284, 20.849], [3.351, 1.899, 16.934], [8.703, 6.648, 21.138], [10.458, 8.062, 20.652], [0.048, 9.78, 17.0], [8.812, 1.67, 18.989], [10.455, 9.31, 22.24], [1.717, 1.651, 18.954], [3.456, 5.535, 20.851], [0.012, 6.866, 17.061], [5.025, 1.614, 18.957], [1.705, 6.648, 21.136], [0.031, 1.839, 17.034], [7.012, 4.341, 17.086], [6.895, 6.981, 17.196], [8.706, 8.017, 22.609], [8.705, 10.459, 22.668], [7.023, 2.938, 18.581], [3.571, 4.56, 17.15], [3.193, 7.027, 16.604], [10.456, 2.81, 20.658], [8.868, 0.525, 17.018], [10.48, 8.311, 18.43], [3.424, 3.093, 18.608], [3.343, 10.018, 16.062], [5.206, 1.399, 21.138], [3.456, 8.061, 20.654], [1.705, 5.208, 22.664], [5.205, 5.208, 22.665], [5.422, 5.492, 17.414], [1.705, 1.398, 21.14], [8.706, 2.767, 22.613], [5.052, 5.599, 15.366], [5.282, 4.084, 18.898], [8.701, 5.208, 22.667], [6.954, 5.534, 20.851], [1.778, 6.916, 18.934], [6.959, 8.063, 20.653], [1.705, 8.016, 22.607], [6.958, 0.286, 20.85], [1.706, 10.457, 22.666], [3.404, 8.119, 18.484], [10.454, 4.062, 22.242], [1.979, 9.479, 18.445], [5.08, 6.881, 18.989], [8.748, 7.004, 18.999], [8.707, 1.399, 21.141], [10.453, 5.534, 20.853], [3.703, 3.681, 15.02], [2.472, 5.927, 12.117], [7.684, 2.156, 11.161], [3.679, 2.597, 13.36], [5.703, 10.004, 15.378], [8.445, 2.295, 15.608], [2.906, 5.749, 14.134], [6.996, 1.139, 13.754], [10.227, 4.378, 16.907], [10.488, 3.027, 15.286]]}, "structure_after_r2SCAN": {"cell_angstrom": [10.5, 10.5, 28.0], "elements": "O O O O O O Si O O O O O Si Si O O Si O O Si O O Si Si O O O Si O Si Si O O O O O Si O O O Si O O Si Si Si O Si Si Si Si Si O O Si Si O O O O O Si O O Si O O O O O O O Hf O Hf Hf O Hf Hf Hf O Hf O O O O O O O Hf Hf O Hf Hf O O O O Hf O O O Hf O O O O Hf O O O O O Hf O O O Hf Hf Hf O Hf O O O Hf Hf O O O O O O O O O O Hf Hf O O O Hf O Sc Sc Sc O O O O O O Sc", "tags": "1101110100001111010000111111010101100110101000101111100111111001100000012111212122221221212121112122112121121112211121111222212211221222212111221111111111", "positions_angstrom": [[7.6, 2.368, 9.25], [4.054, 8.075, 14.36], [5.738, 10.232, 6.445], [8.572, 8.342, 11.75], [5.389, 2.477, 15.586], [4.122, 1.061, 11.057], [6.43, 6.566, 7.673], [1.892, 7.862, 11.964], [1.25, 0.537, 7.558], [0.655, 1.933, 5.438], [3.642, 8.702, 6.883], [6.142, 5.999, 9.195], [6.884, 10.186, 14.322], [5.04, 6.679, 10.216], [10.05, 1.391, 9.248], [5.945, 7.715, 11.133], [0.728, 7.141, 8.074], [2.22, 1.793, 9.612], [9.621, 7.134, 5.528], [8.644, 1.46, 8.412], [10.139, 5.967, 7.832], [3.02, 0.403, 5.765], [6.831, 2.542, 14.779], [0.578, 0.945, 13.38], [7.361, 6.33, 12.868], [8.29, 0.425, 11.278], [0.092, 9.538, 10.698], [3.672, 6.673, 15.027], [0.461, 9.756, 5.332], [7.123, 7.816, 12.231], [0.999, 1.764, 8.595], [0.923, 4.588, 11.85], [2.16, 6.698, 7.422], [1.055, 7.388, 9.629], [0.97, 1.067, 14.948], [4.944, 6.432, 6.959], [1.363, 0.512, 5.942], [8.862, 3.578, 11.406], [10.017, 10.273, 13.092], [7.773, 0.113, 8.186], [3.272, 0.543, 9.729], [8.379, 9.39, 6.016], [8.078, 10.044, 15.357], [7.14, 9.61, 7.073], [4.124, 10.233, 6.823], [3.674, 7.267, 7.594], [6.666, 8.983, 13.3], [10.28, 2.947, 6.423], [1.426, 8.626, 10.632], [9.335, 9.782, 11.659], [3.385, 1.261, 12.517], [10.1, 3.878, 12.338], [8.141, 5.932, 15.342], [0.056, 8.493, 7.479], [9.87, 8.713, 6.026], [4.039, 9.629, 14.714], [1.805, 0.91, 12.345], [2.564, 9.639, 10.058], [6.958, 3.908, 13.89], [9.474, 4.661, 13.68], [-0.095, 2.453, 13.201], [9.252, 5.818, 6.475], [8.962, 2.128, 6.961], [4.149, 5.755, 11.179], [7.936, 5.256, 13.93], [9.746, 4.379, 5.832], [3.961, 7.389, 9.189], [6.796, 8.162, 7.736], [7.65, 5.815, 6.881], [4.055, 0.388, 8.316], [0.745, 3.134, 7.738], [3.907, 10.51, 13.417], [5.001, 6.661, 21.09], [8.484, 4.235, 18.853], [4.857, 0.755, 17.034], [8.466, 5.733, 17.274], [5.0, 2.777, 22.564], [6.702, 8.362, 18.553], [3.25, 4.073, 22.194], [1.484, 0.54, 17.008], [1.501, 2.777, 22.566], [6.752, 9.324, 22.191], [10.251, 0.294, 20.805], [6.751, 2.823, 20.609], [6.756, 1.178, 17.398], [5.003, 8.029, 22.562], [5.0, 10.469, 22.616], [1.566, 3.982, 15.519], [3.249, 2.822, 20.609], [1.384, 5.425, 17.036], [3.251, 9.323, 22.191], [8.318, 9.462, 18.293], [6.748, 4.073, 22.194], [10.176, 3.111, 18.585], [4.953, 9.397, 18.088], [1.415, 4.24, 18.657], [3.251, 0.295, 20.802], [3.153, 1.922, 16.898], [8.499, 6.659, 21.092], [10.254, 8.073, 20.605], [-0.145, 9.809, 16.968], [8.621, 1.682, 18.944], [10.251, 9.321, 22.193], [1.507, 1.668, 18.914], [3.252, 5.546, 20.805], [-0.173, 6.9, 17.03], [4.82, 1.621, 18.917], [1.5, 6.659, 21.089], [-0.156, 1.86, 16.979], [6.829, 4.369, 17.057], [6.695, 7.001, 17.177], [8.501, 8.028, 22.563], [8.5, 10.47, 22.621], [6.832, 2.956, 18.532], [3.372, 4.593, 17.121], [3.004, 7.053, 16.543], [10.252, 2.821, 20.612], [8.675, 0.549, 16.954], [10.282, 8.333, 18.384], [3.221, 3.116, 18.562], [3.166, 10.026, 16.028], [5.002, 1.41, 21.091], [3.252, 8.072, 20.607], [1.5, 5.219, 22.617], [5.0, 5.219, 22.618], [5.232, 5.512, 17.382], [1.501, 1.409, 21.093], [8.502, 2.778, 22.566], [4.875, 5.629, 15.344], [5.087, 4.093, 18.854], [8.497, 5.219, 22.62], [6.749, 5.545, 20.804], [1.591, 6.93, 18.891], [6.754, 8.074, 20.606], [1.5, 8.027, 22.56], [6.753, 0.297, 20.804], [1.502, 10.468, 22.619], [3.206, 8.138, 18.431], [10.25, 4.073, 22.196], [1.787, 9.494, 18.396], [4.874, 6.896, 18.953], [8.554, 7.028, 18.965], [8.503, 1.41, 21.095], [10.248, 5.545, 20.806], [3.524, 3.725, 14.963], [2.368, 5.96, 12.024], [7.543, 2.19, 11.107], [3.588, 2.649, 13.304], [5.531, 10.053, 15.325], [8.249, 2.345, 15.594], [2.751, 5.772, 14.073], [6.796, 1.23, 13.721], [10.036, 4.405, 16.872], [10.306, 3.07, 15.243]]}, "run_times": ["melt and quench of 2 cells with the learned potential PET-MAD, 64 runs (154 atoms): 1,883 to 4,346 s each on 4 vCPUs (AMD EPYC, Intel Xeon).", "r²SCAN relaxation, 128 runs (154 atoms): 101 to 874 s each on 16 vCPUs (AMD EPYC, Intel Xeon).", "HSE06 single point, 4 runs (154 atoms): 328 to 434 s each on 16 vCPUs (AMD EPYC)."]}